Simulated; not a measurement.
{"fragment": "NH2", "formula": "H2N", "face": "RuAl(110)", "about": "Part of a network of reactions for the thermal atomic layer deposition of RuAl on itself. The slab was cut from the crystal at rev-vdW-DF2's lattice (a = 2.993 Å), and is 6.3 Å thick, with its lowest 50% of atoms held and Al and Ru outermost. In rev-vdW-DF2 its surface energy is 42% above that of the lowest face that was tried, (100), at chemical potentials midway between those of the film's equilibria with its two neighbouring solids. In rev-vdW-DF2's tests of this slab with Cl, CO and an adatom, a finer k-mesh than the energies' moved an energy of adsorption by up to 0.007 eV (0.4%), a wider cell (where the site was the same) by 0.01 eV (0.6%), and more held layers by 0.05 eV (2.7%), where the percentages are of those energies' mean size. The clean slab has no moment in rev-vdW-DF2, but r²SCAN+rVV10 has a magnetic state that is 1 meV an atom lower, which isn't used.", "method": "Plane-wave PAW DFT. rev-vdW-DF2 made the structures and vibrations, from starts that learned potentials proposed, and r²SCAN+rVV10, optB88-vdW and RPBE are single points on those structures. optB88-vdW is close kin to rev-vdW-DF2, so their agreement shows little, and RPBE has no dispersion, so it binds large fragments too weakly. A star marks what is adsorbed. Each fragment is alone in its cell on a clean face, where a film that grows is crowded and rough. Energies are electronic, with no zero-point energy unless they say so. The slab is Al32Ru32, with its lowest 32 atoms held, in a cell of 1.01 nm² by 22.5 Å, with a dipole correction. Its k-mesh is 2×2 shifted for structures and 3×3 for energies, which are extrapolated from a Gaussian smearing of 0.2 eV. Each energy had a search for lower electronic states. rev-vdW-DF2's also tested for a magnet, and the other methods have spin only where it found one. Free molecules and solids were relaxed in rev-vdW-DF2 too, in cells and meshes of their own, and each method has one cutoff for them and the slab. Atoms count as bonded within 1.22 times the sum of their covalent radii plus 0.1 Å, and hollows of different stacking aren't told apart. Wavenumbers are with the slab held still, so by the reduced mass the stretch of a bond to one of its atoms is too low, by up to about half where that atom is much the lighter.", "search": "The learned potential PET-MAD relaxed 32 starts, which were made by docking it at random sites. It then tried 16 changes to the lowest. Another learned potential relaxed 96 more starts. DFT relaxed 3 of the proposed structures.", "known_errors": ["Against 9 binding energies of H, O and small molecules on Ru, Rh and Ir, derived from measurements, the mean absolute error was 0.33 eV (29% of the mean size) in rev-vdW-DF2, 0.49 (43%) in r²SCAN+rVV10, 0.33 (29%) in optB88-vdW and 0.29 (25%) in RPBE. In rev-vdW-DF2, all of them were too strong. RPBE's error is mostly that of NH₃ and two alkanes, which it binds too weakly or not at all. In rev-vdW-DF2, 7 differences between them of over 0.2 eV (0.61 on average) were 25% off, and 100% had the right sign. So rev-vdW-DF2 missed our pass mark (0.2 eV and 25%, with differences under 50% off and 85% right in sign). Trends between faces are barely tested. No measured case had a halogen, a precursor or a large ligand, or was on Mo or a compound.", "A random 75 early fragments were searched again, about three times as hard and from another seed. In rev-vdW-DF2 that found a state over 0.1 eV lower (3% of a mean formation energy) in 6 of them, by at most 0.8 eV. The larger ones among them had had about 50 to 65 starts on PET-MAD, where later ones have 112."], "formation_energy_eV": {"reaction": "NH3(g) → NH2* + 0.5 H2(g)", "rev-vdW-DF2": -0.64, "r²SCAN+rVV10": -0.73, "optB88-vdW": -0.63, "RPBE": -0.15, "range": "0.58 eV, 108% of their mean size (0.10 eV without RPBE)", "signs": "agree"}, "in_rev-vdW-DF2": {"bonded": "N to 2 Ru", "bonds_to_the_slab_Å": {"N1–Ru(s)": [2.1, 2.1]}, "own_bonds_Å": {"N1–H2": 1.02, "N1–H3": 1.02}, "bader_charge_e": -0.35, "bader_charges_e": {"N1": -1.07, "H2": 0.36, "H3": 0.36}, "work_function_eV": {"clean": 4.91, "with_it": 4.53}, "d_band_centre_of_the_bonded_atoms_when_clean_eV": -0.83, "largest_move_of_a_slab_atom_Å": 0.18, "wavenumbers_cm-1": "154 348 449 640 696 717 1536 3345 3412", "poses_and_their_eV_above_it_on_the_structures_mesh": [["N to 2 Ru", 0.0], ["N to 1 Al and 1 Ru", 0.13], ["N to 2 Al", 0.5]], "structure_Å": "N1 0.00 0.00 1.67; H2 -0.67 0.47 2.28; H3 0.67 -0.47 2.28; Ru(s) 0.83 1.18 0.14; Ru(s) -0.83 -1.18 0.14"}, "run_times": ["a search for a fragment's poses with the learned potential PET-MAD (67 atoms): 86 s on 16 vCPUs (Intel Xeon).", "relaxations with a learned potential, and not DFT (67 atoms): 5 s on one shared H100.", "rev-vdW-DF2 relaxation of a slab, 4 runs (64 to 67 atoms): 22 to 72 s each on 16 vCPUs (AMD EPYC, Intel Xeon).", "rev-vdW-DF2 single point on a slab, with a search for lower electronic states, 3 runs (64 to 67 atoms): 40 to 566 s each on 16 vCPUs (AMD EPYC, Intel Xeon).", "r²SCAN+rVV10 single point on a slab, with a search for lower electronic states, 2 runs (64 to 67 atoms): 60 to 83 s each on 16 vCPUs (AMD EPYC).", "optB88-vdW single point on a slab, with a search for lower electronic states, 2 runs (64 to 67 atoms): 29 to 61 s each on 16 vCPUs (AMD EPYC, Intel Xeon).", "RPBE single point on a slab, with a search for lower electronic states, 2 runs (64 to 67 atoms): 22 to 39 s each on 16 vCPUs (Intel Xeon).", "rev-vdW-DF2 force constants of an adsorbate by finite differences in the DFT code (67 atoms): 251 s on 16 vCPUs (AMD EPYC)."]}